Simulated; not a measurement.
{"formula": "LaPtAu", "space_group": "C2/m", "property": "electric field gradients and quadrupole couplings", "method": {"name": "r²SCAN", "program": "dft", "known_error": "These runs use's own PAW data, which differ from the ground state's."}, "notes": ["The gradients are for atoms at rest. Vzz is the tensor's principal value of largest size. A coupling is the size of eQVzz/h, for the isotope's tabulated quadrupole moment Q (Stone, IAEA, INDC(NDS)-0833, 2021).", "Spin–orbit coupling is left out, which can move the gradients at and beside Pt and Au. In our tests it moved some heavy elements' by next to nothing, and Bi's in Bi₂Se₃ by over half.", "We haven't compared a gradient at Pt with measurement, so the known error doesn't cover it."], "caution": "Some of these results are doubtful; see the notes after them.", "values": {"sites": {"La": {"Vzz_1e21_V_per_m2": 5.88, "asymmetry": 0.33, "isotope": "139La", "quadrupole_coupling_size_MHz": 29.3, "highest_NQR_line_MHz": 6.2}, "Pt": {"Vzz_1e21_V_per_m2": -24.4, "asymmetry": 0.96}, "Au": {"Vzz_1e21_V_per_m2": 10.4, "asymmetry": 0.46, "Vzz_axis": "towards a neighbouring Pt", "isotope": "197Au", "quadrupole_coupling_size_MHz": 138, "highest_NQR_line_MHz": 71.5}}}, "structure": {"cell": {"a": 10.507, "b": 4.26, "c": 7.458, "beta": 124.69}, "sites": [["La", "4i", 0.0509, 0, 0.2997], ["Pt", "4i", 0.3485, 0, 0.3325], ["Au", "4i", 0.3372, 0, 0.922]], "relaxed_in": "r²SCAN", "starting_structure": "a calculated one from the Alexandria database"}, "ground_state": {"method": "r²SCAN", "program": "dft", "energy_above_hull_meV_per_atom": 19, "magnetic_order": "none"}, "notes_on_the_results": {"notes": ["By Löwdin's projections in the DFT code, Au's d orbitals hold 9.66 electrons, and dxy + dx²−y² − (dxz + dyz)/2 − dz² is −0.01, with z along the axis of Vzz. These counts move charge from anions to cations, so they compare only between sites with like neighbours, and to about 0.03 electron. A positive imbalance makes Vzz more positive, but uneven p orbitals, which aren't counted, often outweigh it.", "The gradient at Pt is what is left of large parts that cancel.", "The gradient at Au is less sure than the known error says. Those of linear gold(I) were 11 to 38% too small, and those of square-planar gold(III) up to 1.9 mm/s off, most of all where the measured one is near zero.", "At La and Pt, a coarser mesh of k-points may change the gradient by up to a quarter, or by 0.04 × 10²¹ V/m² where it is small.", "Where the asymmetry is near 1, Vzz's sign and axis say little.", "The remaining notes are on the crystal's structure and ground state.", "The crystal lies 19 meV per atom above another structure of this formula, one from our own calculations in space group Pnma."]}, "run_times": {"this_property": ["r²SCAN single point with electric field gradients (6 atoms, 3,200 k-points): 48 s on 16 vCPUs (Intel Xeon).", "r²SCAN single point with electric field gradients on a coarser k-mesh as a check (6 atoms, 1,350 k-points): 60 s on 4 vCPUs (Intel Xeon).", "r²SCAN single point (6 atoms, 672 k-points): 54 s on 4 vCPUs (Intel Xeon).", "Together these used 20 vCPU-minutes."]}}